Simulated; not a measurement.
{"formula": "Rb3SiF7", "space_group": "P4/mbm", "property": "orbital make-up of the electronic states", "method": {"name": "r²SCAN, with Löwdin's projections of the states", "program": "our DFT code", "known_error": "In our tests on 61 crystals, our DFT code and VASP agreed within 0.05 eV on a centre and 1 point on a share nine times in ten, but another choice of orbitals often changes a share by 10 to 60% of itself, and typically moves a centre by 0.1 eV, or by 0.3 for an early metal's d and 0.7 for a metal's p."}, "notes": ["Our DFT code projects the states on free atoms' orbitals, made orthogonal by Löwdin's method, and our own script averages over energy, so counts and shares are approximate.", "A shell's centre is the mean energy of the middle 80% of its filled states, over all its element's atoms, and its marks are the means around their 10% and 90% points. Its count includes its share of the bonds, so a formally empty shell has one too.", "What a shell has below the lowest energy that is counted, as in the 2s bands of N, O and F, is left out, so its count can be short.", "Energies are from the valence-band top, and states are counted down to −12 eV, or −17 for Rb 4p. A shell may have gaps between its marks, so its centre is a mean and needn't be a level. Weight in a distant band can pull a mark far out, and the centre too.", "The shares of the highest filled and the lowest empty state are means over any states that are degenerate with them. Those within 0.3 eV can differ, since a flatter band nearby can outweigh that state.", "These states are calculated without spin–orbit coupling, which would split Rb 4p.", "The remaining notes are on the crystal's structure and ground state.", "The gap of a halide in r²SCAN is typically 25 to 35% too narrow, by our tests."], "caution": "Some of these results are doubtful; see the notes after them.", "structure": {"cell": {"a": 7.882, "c": 5.816}, "sites": [["Rb", "2a", 0, 0, 0], ["Rb", "4h", 0.1926, 0.6926, 0.5], ["Si", "2d", 0, 0.5, 0], ["F", "2b", 0, 0, 0.5], ["F", "4g", 0.1519, 0.6519, 0], ["F", "8k", 0.3929, 0.8929, 0.2076]], "relaxed_in": "r²SCAN", "starting_structure": "a measured one from the Crystallography Open Database"}, "values": {"filled_shells": {"Rb 4p": {"electrons_per_atom": 6.0, "centre_eV": -7.76, "lower_mark_eV": -8.1, "upper_mark_eV": -7.1}, "Si 3p": {"electrons_per_atom": 0.6, "centre_eV": -5.18, "lower_mark_eV": -5.8, "upper_mark_eV": -4.8}, "F 2p": {"electrons_per_atom": 5.7, "centre_eV": -2.74, "lower_mark_eV": -5.5, "upper_mark_eV": -0.5}}, "shares_within_0.3_eV_of_the_valence_band_top_percent": {"F 2p": 96, "the rest": 4}, "shares_within_0.3_eV_of_the_conduction_band_bottom_percent": {"F 2p": 1, "the rest": 99}, "shares_of_the_highest_filled_state_percent": {"F 2p": 97, "the rest": 3}, "shares_of_the_lowest_empty_state_percent": {"the rest": 100}}, "ground_state": {"method": "r²SCAN", "program": "our DFT code", "energy_above_hull_meV_per_atom": 0, "magnetic_order": "none"}, "notes_on_the_results": {"notes": ["The highest energy at which Rb 4p holds most of the states is −7.31 eV, and the next band begins 0.15 eV above that.", "The rest of the states lies in shells that aren't named, such as most elements' outer s, or in no orbital, as between the atoms. At the conduction-band bottom it is so large that the named shells are a poor description. Most metals' empty p shells aren't projected on, so their neighbours' counts and shares take in part of that weight."]}, "run_times": {"this_property": ["Our DFT code, r²SCAN single point with density of states (22 atoms, 80 k-points, 490-point k-mesh for the density of states): 19 s on 16 vCPUs (AMD EPYC)."]}}